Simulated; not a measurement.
{"fragment": "SiH2CH3", "formula": "SiCH5", "covered_by": "I*, 8 in the cell, or 5.9 a nm²", "face": "Mo₃Si(110)", "about": "Part of a network of reactions for the thermal atomic layer deposition of Mo3Si on itself. The slab was cut from the crystal at rev-vdW-DF2's lattice (a = 4.891 Å), and is 6.7 Å thick, with its lowest 44% of atoms held and Si outermost. In rev-vdW-DF2 it had the lowest surface energy of 15 endings of 5 low-index faces that aren't polar, each in its smallest cell, at chemical potentials midway between those of the film's equilibria with its two neighbouring solids. In rev-vdW-DF2's tests of this slab with Cl, CO and an adatom, a finer k-mesh than the energies' moved an energy of adsorption by up to 0.008 eV (0.5%), a wider cell (where the site was the same) by 0.005 eV (0.3%), and more held layers by 0.05 eV (3.1%), where the percentages are of those energies' mean size.", "method": "Plane-wave PAW DFT in our DFT code. rev-vdW-DF2 made the structures and vibrations, from starts that learned potentials proposed, and r²SCAN+rVV10, optB88-vdW and RPBE are single points on those structures. optB88-vdW is close kin to rev-vdW-DF2, so their agreement shows little. RPBE has no dispersion, so it binds large fragments too weakly, to the slab and to each other. A star marks what is adsorbed. Energies are electronic, with no zero-point energy unless they say so. PET-MAD ran with D3 dispersion. The slab is Mo48Si24, with its lowest 32 atoms held, in a cell of 1.35 nm² by 25 Å, with a dipole correction. Its k-mesh is 2×2 shifted for structures and 3×3 shifted for energies, which are extrapolated from a Gaussian smearing of 0.2 eV. Each energy had a search for lower electronic states. rev-vdW-DF2's also tested for a magnet, and the other methods have spin only where it found one. In a bond or a structure the slab's atoms are marked (s) and the layer's (l), and z is from the slab's highest atom under the layer alone. Atoms count as bonded within 1.22 times the sum of their covalent radii plus 0.1 Å, and hollows of different stacking aren't told apart. Wavenumbers are with the slab held still, so by the reduced mass the stretch of a bond to one of its atoms is too low, by up to about half where that atom is much the lighter. The layer is held still too, so the stretch of a heavy atom's bond to one of its light atoms can be several times too low. The layer's copies are spectators, and whatever the equation names is added to them. Every structure has that same count, which stay whole on the slab but are arranged anew, and its energy is taken against the layer alone, as its own search arranged it, which needn't be the lowest way. What is added can squeeze the spectators into the rest of a small cell, which can cost more than on a wide face at this coverage. Only a metal atom that is added, bare or in a complex, may bond to spectators, and not if one of its ligands is their like. Any other bond to one counts as another species, and so as another step. Whether such a layer would form, or last at a process's temperature, isn't tested here.", "the_layer_alone_in_rev-vdW-DF2": {"copies_by_their_bonds": {"I to 1 Mo and 1 Si": 8}}, "known_errors": ["Against 9 binding energies of H, O and small molecules on Ru, Rh and Ir, derived from measurements, the mean absolute error was 0.33 eV (29% of the mean size) in rev-vdW-DF2, 0.49 (43%) in r²SCAN+rVV10, 0.33 (29%) in optB88-vdW and 0.29 (25%) in RPBE. In rev-vdW-DF2, all of them were too strong. RPBE's error is mostly that of NH₃ and two alkanes, which it binds too weakly or not at all. In rev-vdW-DF2, 7 differences between them of over 0.2 eV (0.61 on average) were 25% off, and 100% had the right sign. So rev-vdW-DF2 missed our pass mark (0.2 eV and 25%, with differences under 50% off and 85% right in sign). Trends between faces are barely tested. No measured case had a halogen, a precursor or a large ligand, or was on Mo or a compound.", "That check is of clean faces. Among spectators only two values were checked, water's binding among O on Ru and CO's barrier to burning among O on Rh (with 0.44 of a layer, against the measured 0.5), and the mean absolute error was 0.18 eV (20% of the mean size) in rev-vdW-DF2, 0.33 (37%) in r²SCAN+rVV10, 0.18 (21%) in optB88-vdW and 0.27 (30%) in RPBE. These are too few for a pass.", "A lower arrangement may exist. A fragment that is no step's reactant has seldom had such a start.", "Of 161 random states and tops on covered faces, a search twice as long from another seed found one lower by over 0.1 eV for 29 (18%), by 1.12 eV at most, and only a higher one for 25. It found one for 1 of the 2 that had none.", "In 14 random cases with no spin in the narrower cells, VASP's r²SCAN+rVV10 gave the saddles' heights over their two ends within 0.008 eV of this program's on average (1.0% of their mean size), and 0.04 eV at worst."], "search": "The learned potential PET-MAD relaxed 64 starts, and then 32 changes to the lowest. Some were set aside, as it bonded to a spectator (34 starts); it broke up (2 starts); two spectators came within bonding distance (1 start). Another learned potential relaxed the lowest again. DFT relaxed 5 of the proposed structures.", "reaction": "CH4(g) + SiH4(g) → SiH2CH3* + 1.5 H2(g)", "its_energy_eV": {"covered": {"rev-vdW-DF2": 0.28, "r²SCAN+rVV10": 0.26, "optB88-vdW": 0.42, "RPBE": 1.27, "range": "1.01 eV, 181% of their mean size (0.16 eV without RPBE)", "signs": "agree"}, "clean": {"rev-vdW-DF2": -1.08, "r²SCAN+rVV10": -1.2, "optB88-vdW": -0.9, "RPBE": -0.41}}, "rise_from_the_clean_face_eV": {"rev-vdW-DF2": 1.36, "r²SCAN+rVV10": 1.46, "optB88-vdW": 1.32, "RPBE": 1.68, "range": "0.36 eV, 25% of their mean size (0.14 eV without RPBE)", "signs": "agree"}, "in_rev-vdW-DF2": {"bonded": "Si to 2 Mo and 2 Si; H to 1 Mo (×2)", "bonded_on_the_clean_face": "Si to 2 Mo and 2 Si; H to 1 Mo (×2)", "bonds_to_the_slab_Å": {"Si5–Si(s)": [2.39, 2.87], "Si5–Mo(s)": [2.5, 2.55], "H6–Mo(s)": [1.8], "H7–Mo(s)": [1.78]}, "own_bonds_Å": {"C1–H2": 1.1, "C1–H3": 1.1, "C1–H4": 1.1, "C1–Si5": 1.86, "Si5–H6": 1.73, "Si5–H7": 1.82}, "bader_charge_e": -0.16, "bader_charges_e": {"C1": -0.74, "H2": 0.05, "H3": 0.05, "H4": 0.04, "Si5": 1.33, "H6": -0.5, "H7": -0.39}, "work_function_eV": {"the_layer_alone": 4.83, "with_it": 4.89}, "wavenumbers_cm-1": "85 113 151 174 233 278 505 577 716 756 765 788 1036 1221 1381 1393 1619 1679 2942 3030 3040", "to_the_nearest_spectators_Å": ["H7–I(l) 3.58", "Si5–I(l) 3.72", "Si5–I(l) 3.76"], "structure_Å": "C1 0.00 0.00 3.33; H2 -0.18 1.01 3.73; H3 0.96 -0.39 3.71; H4 -0.81 -0.67 3.65; Si5 0.08 0.04 1.47; H6 -0.85 1.48 1.26; H7 0.51 -1.72 1.31; Mo(s) 0.18 -1.59 -0.43; Mo(s) -0.61 1.47 -0.53; Si(s) -2.23 -0.79 -0.02; Si(s) 1.86 0.66 -0.01; I(l) -1.64 -4.26 2.63; I(l) -3.57 0.28 2.15; I(l) 3.67 -0.76 2.26"}, "run_times": ["a search for a fragment's layers with the learned potential PET-MAD (84 atoms): 1,198 s on 16 vCPUs (AMD EPYC).", "anneals by molecular dynamics, and relaxations with a learned potential, and not DFT (80 atoms): 90 s on one shared H100.", "relaxations with a learned potential, and not DFT, 2 runs (80 to 87 atoms): 1 to 3 s each on one shared H100.", "rev-vdW-DF2 relaxation of a slab in our DFT code, 8 runs (80 to 87 atoms): 74 to 544 s each on 16 vCPUs (AMD EPYC, Intel Xeon).", "rev-vdW-DF2 single point on a slab in our DFT code, with a search for lower electronic states, 4 runs (80 to 87 atoms): 34 to 770 s each on 16 vCPUs (AMD EPYC, Intel Xeon).", "a search for a fragment's poses with the learned potential PET-MAD (79 atoms): 223 s on 16 vCPUs (AMD EPYC).", "a search for a fragment's poses among spectators with the learned potential PET-MAD (87 atoms): 223 s on 16 vCPUs (AMD EPYC).", "r²SCAN+rVV10 single point on a slab in our DFT code, with a search for lower electronic states, 2 runs (80 to 87 atoms): 178 to 207 s each on 16 vCPUs (AMD EPYC).", "optB88-vdW single point on a slab in our DFT code, with a search for lower electronic states, 2 runs (80 to 87 atoms): 66 to 91 s each on 16 vCPUs (AMD EPYC, Intel Xeon).", "RPBE single point on a slab in our DFT code, with a search for lower electronic states, 2 runs (80 to 87 atoms): 44 to 57 s each on 16 vCPUs (AMD EPYC).", "rev-vdW-DF2 force constants of an adsorbate by finite differences in our DFT code, 2 runs (87 atoms): 413 to 535 s each on 16 vCPUs (AMD EPYC)."]}